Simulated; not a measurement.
{"formula": "CdSbP", "space_group": "C2", "property": "point defect", "of": {"defect": "As on P's site"}, "method": {"name": "HSE06 supercell at one k-point, with the atoms held where r²SCAN+rVV10 left them after a search in PBEsol, and corrected for its size", "program": "VASP 6.6.1, with our DFT code for the band gap and the permittivities, and pydefect 0.10.1 for the correction"}, "notes": ["Charges from +2 to −2 were calculated, in a supercell of 48 atoms whose images lie 11.5 Å apart. There, at one mean-value k-point, away from Γ, VASP relaxed 15 defect structures with PBEsol, and then, with r²SCAN+rVV10, the best at each charge that the defect held. A relaxation stops, often at its first step in the second functional, once it is predicted to gain under 4 meV more in the first or 8 meV in the second, and that gain is counted. One that runs out of steps may have up to 50 meV left. The size correction (after Kumagai and Oba) uses a static permittivity of 19 to 24 by axis.", "VASP then ran HSE06 on one of the defect's structures and on the perfect cell, with the atoms held. Those are the states that were stable in r²SCAN or might become so, and the hybrid hasn't tested any other charge. The valence-band top is the perfect cell's highest level, moved by r²SCAN's step from its k-point to the true top, and the gap of 0.7 eV is HSE06's by our DFT code. These values leave out spin–orbit coupling, which hardly changes the ground state's gap.", "An electron that might trap itself beside it wasn't sought. Only the nearest neighbours are listed, so longer bonds may be left out."], "caution": "The crystal's structure or ground state is in some doubt; see the notes after the results.", "values": {"host_band_gap_eV": 0.71, "stable_charges": [0], "transition_levels": []}, "structure": {"cell": {"a": 4.75, "b": 11.494, "c": 6.212, "beta": 111.72}, "sites": [["Cd", "2a", 0, 0, 0], ["Cd", "2b", 0, 0.3053, 0.5], ["Sb", "4c", 0.0273, 0.6653, 0.7815], ["P", "4c", 0.1934, 0.358, 0.1681]], "relaxed_in": "r²SCAN+rVV10", "starting_structure": "a calculated one from the Alexandria database"}, "ground_state": {"method": "r²SCAN+rVV10", "program": "our DFT code", "energy_above_hull_meV_per_atom": 64, "magnetic_order": "none"}, "repeats": [{"of": "the study of a defect in HSE06", "report": ["Our DFT code repeated one HSE06 run for each charge that counts, on the structure that was picked from VASP's runs, with its own PAW files. Counting from the valence-band top, it has no level in the gap. VASP's values are in brackets. The gap, the step from the supercell's k-point to the true valence-band top and the permittivity weren't repeated. Our DFT code's orbitals weren't examined, so VASP's runs decide which states count.", "VASP finds no donor level, and the states that our DFT code repeated give none. VASP finds no acceptor level, and the states that our DFT code repeated give none."], "run_times": {"this_calculation": ["Our DFT code, HSE06 single point, 2 runs (48 atoms, 1 k-point): 74 to 84 s each on 16 vCPUs (Intel Xeon).", "Our DFT code, r²SCAN+rVV10 single point with band energies (6 atoms, 180 k-points, bands at 26 k-points): 20 s on 4 vCPUs (Intel Xeon).", "Together these used 43 vCPU-minutes."]}}], "notes_on_the_results": {"notes": ["The defect is neutral at every Fermi level, with no level found in the gap. No positive state was found to be stable in the gap. No negative state was found to be stable in the gap.", "Counting from the valence-band top, the study from r²SCAN+rVV10's energies, in the same gap, has no level in the gap.", "At a charge of 0, it has 1 P at 2.34 Å, 1 Sb at 2.65 Å and 2 Cd at 2.69 to 2.72 Å, where P had 1 P at 2.21 Å, 1 Sb at 2.54 Å and 2 Cd at 2.62 to 2.65 Å.", "The remaining notes are on the crystal's structure and ground state.", "In r²SCAN+rVV10, a gap as narrow as this crystal's is often half the real one, or less."], "on_the_method": {"known_error": "This sort of defect wasn't checked systematically, but donors' levels deeper than 0.1 eV were 0.3 eV from measured ones on average, and anion vacancies' 0.5 eV."}}, "run_times": {"this_property": ["Our DFT code, r²SCAN single point, 2 runs (6 atoms): 9 s (60 k-points) and 45 s (240 k-points) on 4 vCPUs.", "Our DFT code, r²SCAN single point with band energies, 4 runs (6 atoms, 160 k-points): from 8 s (bands at 20 k-points) to 34 s (bands at 244 k-points) on 4 vCPUs (Intel Xeon), summing to 75 s.", "Our DFT code, HSE06 single point with band energies (6 atoms, 108 k-points, bands at 7 k-points): 2.8 min on 16 vCPUs (Intel Xeon).", "Our DFT code, r²SCAN single point with band energies (6 atoms, 180 k-points, bands at 4 k-points): 12 s on 4 vCPUs (Intel Xeon).", "Our DFT code, r²SCAN DFPT Γ-point phonons, permittivity and Born charges with their ground state (6 atoms, 160 k-points, 1,089-point k-mesh for the density and further k-points of its own for the field's response): 6.4 min on 16 vCPUs (Intel Xeon).", "pydefect, finite-size charge corrections, 12 runs: 2 s each on 4 vCPUs (Intel Xeon), summing to 24 s.", "Its runs, timed or not, include those on the perfect crystal, and the semilocal search for the defect's structures."]}}